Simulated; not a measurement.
{"formula": "HfPdZn4", "space_group": "P6/mmm", "property": "optical response and colour of a metal", "method": {"name": "r²SCAN", "program": "dft", "known_error": "In our tests on 21 metals, its reflectance near 633 nm missed the measured one by 4 percentage points in the median, but by 19 to 28 in copper, TiN and AuAl₂, and in an earlier test by 38 in VN."}, "notes": ["The spectrum is that of independent particles, without local fields or spin–orbit coupling. The free electrons' damping isn't calculated, but taken as 0.1 eV. The transitions between bands are smeared by 0.1 eV, and their lifetimes, which would smooth peaks and dips, are left out.", "A reflectance is a flat surface's at normal incidence, and the colour is that of its mirror reflection in daylight. They and ε are means over polarisations. The film is free-standing and has that mean ε, and the sunlight is AM1.5G. The sphere is far smaller than the wavelength, and a value for a range is a mean over photon energy.", "The lowest plasmon is taken as the first energy at which ε₁ rises through zero with an ε₂ under 2, or under 5 if that zero is sharp. The strongest peak of energy loss can lie far higher. Over 8 eV ε₁ often grazes zero, so the plasmon can be many eV wide, and another zero could have counted. Its energy hasn't been tested against measurement."], "structure": {"cell": {"a": 4.282, "c": 5.731}, "sites": [["Hf", "1a", 0, 0, 0], ["Pd", "1b", 0, 0, 0.5], ["Zn", "4h", "1/3", "2/3", 0.2637]], "relaxed_in": "r²SCAN", "starting_structure": "a calculated one from the Alexandria database"}, "values": {"unscreened_plasma_energy_of_free_electrons_eV": 4.79, "least_unscreened_plasma_energy_over_polarisations_eV": 4.49, "polarisation_of_plasmon_and_onset": "along c", "lowest_plasmon_eV": 14.38, "interband_onset_eV": null, "reflectance_percent": {"450 nm": 44, "550 nm": 53, "633 nm": 53, "650 nm": 53}, "permittivity_at_633_nm": {"ε1": -1.5, "ε2": 16}, "interband_ε2": {"0.5 eV": 59, "0.75 eV": 67, "1 eV": 40, "1.25 eV": 22, "1.5 eV": 15, "2 eV": 16, "3 eV": 13, "5 eV": 8.0}, "plasmonic_quality_−ε1/ε2_at_633_nm": 0.1, "colour_CIELAB": {"L*": 77, "a*": -3, "b*": 7, "C*": 8}, "sunlight_absorbed_by_an_opaque_piece_percent": 41, "daylight_through_a_10_nm_film_percent": 30, "width_of_hyperbolic_range_eV": 0.0, "absorption_of_a_small_sphere_in_water_um2_per_um3": {"400 to 700 nm": 18, "700 to 1350 nm": 6.1}, "mean_interband_ε2_from_800_to_2500_nm": 40}, "ground_state": {"method": "r²SCAN", "program": "dft", "energy_above_hull_meV_per_atom": 27, "magnetic_order": "none"}, "notes_on_the_results": {"notes": ["The free electrons' plasma energy is 4.79 eV (4.5 across c and 5.3 along c). The plasmon is given for light polarised along c, where the crystal conducts best. That polarisation's ε₁ first rises through zero at 3.39 eV, but with an ε₂ of 7.2 that is too damped to count as a plasmon. The lowest zero that is sharp, or has little loss, is the plasmon at 14.38 eV.", "Up to 8 eV, the mean ε₂ of the transitions between bands has local peaks of 67 at 0.7 eV, 14 at 4.1 eV and 11 at 5.3 eV. For light polarised along c, the ε₂ of the transitions between bands is already over 1 at 0.3 eV, the lowest energy that is looked at, so no onset is given. A clear window, in which it stays under 1 just above the plasmon, is looked for only where the plasmon lies under 5 eV.", "At 633 nm, by axis, ε is 2.1 + 16i across c and −8.8 + 16i along c. Depending on the polarisation, it reflects 48% across c and 63% along c, a contrast of 15 points.", "The absorption of a small sphere of it in water has no strong, clear peak between 0.5 and 5 eV, but rises to 50 μm² per μm³ by 5 eV. The sphere's plasmon needs ε₁ near −3.5 and a small ε₂.", "From 1.60 eV to 3.39 eV, ε₁ is negative for one polarisation and positive for another, and that is the widest of several such stretches. But to count as hyperbolic it has to be larger in size than ε₂ in both, and no such range is 0.05 eV wide. Within that stretch it comes nearest at 2.78 eV, where ε is 6.2 + 12i across c and −3.9 + 7.0i along c."]}, "run_times": {"this_property": ["r²SCAN single point with independent-particle optics (6 atoms, 800 k-points, 87 bands, k·p interpolation between the k-points): 36 s on 4 vCPUs (Intel Xeon)."]}}